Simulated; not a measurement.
{"formula": "PdP2", "space_group": "C2/c", "property": "point defect", "of": {"defect": "O on P's site"}, "method": {"name": "DD-RSH-CAM supercell at one k-point, with the atoms held where r²SCAN left them after a search in PBEsol, and corrected for its size", "program": "VASP 6.6.1, with our DFT code for the band gap and the permittivities, and pydefect 0.10.1 for the correction", "known_error": "Seventeen donors' levels were 0.19 eV from measured ones on average, but the six deeper than 0.1 eV were 0.4 off and the worst 1.7."}, "notes": ["Charges from +1 to −1 were calculated, in a supercell of 54 atoms whose images lie 10.0 Å apart. There, at one mean-value k-point, away from Γ, VASP relaxed eleven defect structures with PBEsol, and then, with r²SCAN, the best at each charge that the defect held. A relaxation stops, often at its first step in the second functional, once it is predicted to gain under 4 meV more in the first or 8 meV in the second, and that gain is counted. One that runs out of steps may have up to 50 meV left. The size correction (after Kumagai and Oba) uses a static permittivity of 18 to 21 by axis.", "VASP then ran DD-RSH-CAM on three of the defect's structures and on the perfect cell, with the atoms held. Those are the states that were stable in r²SCAN or might become so, and the hybrid hasn't tested any other charge. The valence-band top is the perfect cell's highest level, moved by r²SCAN's step from its k-point to the true top, and the gap of 0.9 eV is DD-RSH-CAM's by our DFT code. DD-RSH-CAM's share of exact exchange falls from 100% at short range to 5% at long range, which is the inverse of the crystal's electronic permittivity, and is half way between at 0.4 Å. Where a band edge is made of d levels whose shell isn't full, DD-RSH-CAM's gap can be far too wide: by 1 to 3 eV in the monoxides from MnO to NiO (Liu et al., 2020, J. Phys.: Condens. Matter 32, 015502). In our tests it is 0.7 eV too wide in TiO₂, whose shell is empty, and in LiCoO₂, whose cobalt has no moment, it is 6.5 eV where HSE06 gives 4.2.", "This method can miss carriers that trap themselves on low-spin Co in its oxides, so it may miss one on Pd here, and a shallow level may in truth be deep.", "Only the nearest neighbours are listed, so longer bonds may be left out."], "caution": "Some of these results are doubtful; see the notes after them.", "values": {"host_band_gap_eV": 0.86, "stable_charges": null, "transition_levels": [{"charges": "+1/0", "above_valence_band_eV": null, "below_conduction_band_eV": null}]}, "structure": {"cell": {"a": 6.894, "b": 5.864, "c": 5.887, "beta": 121.67}, "sites": [["Pd", "4c", 0.25, 0.25, 0], ["P", "8f", 0.1862, 0.1241, 0.334]], "relaxed_in": "r²SCAN", "starting_structure": "a calculated one from the Materials Project"}, "ground_state": {"method": "r²SCAN", "program": "our DFT code", "energy_above_hull_meV_per_atom": 0, "magnetic_order": "none"}, "notes_on_the_results": {"notes": ["The study in r²SCAN has these doubts. At a charge of 0 the search missed a lower structure, that of the next charge, so its energy and levels aren't settled. That charge may be the lowest in mid-gap, so the energy there isn't settled. The hybrid ran only on its structures, so a level beside a charge of 0 isn't settled here either.", "As the Fermi level rises through the gap, the defect's charge seems to go from +1 to 0. (+1/0) is shallow: no deeper state of its electron was found, and a hydrogen-like model with a calculated band mass of 0.2 free-electron masses binds it by under 0.01 eV. No negative state was found to be stable in the gap (though the crossing (+1/−1) lies only 0.04 eV inside the conduction band).", "Counting from the valence-band top, the study from r²SCAN's energies, in HSE06's gap of 1.0 eV, has (+1/−1) at 0.77 eV. That puts (+1/−1) 0.23 eV below HSE06's conduction-band bottom. Not all of that study's levels are settled.", "At a charge of +1, it has 2 P at 1.75 to 1.79 Å, where P had 2 P at 2.22 Å and 2 Pd at 2.35 Å (of which 2 Pd are now 2.60 to 2.64 Å away), and lies 0.5 Å off the site.", "At a charge of −1, DD-RSH-CAM leaves a force of 0.9 eV/Å, net of any in the perfect cell, on an atom of a localised state that misses being stable by 0.08 eV, so that state might gain up to some tenths of an eV by relaxing.", "The remaining notes are on the crystal's structure and ground state.", "At its size, the gap in r²SCAN is typically 20 to 40% too narrow, by our tests, and can be under half the real one."]}, "run_times": {"this_property": ["Our DFT code, r²SCAN DFPT permittivity and Born charges with their ground state (6 atoms, 216 k-points, 405-point k-mesh for the density and further k-points of its own for the field's response): 26 s on 16 vCPUs (AMD EPYC).", "Our DFT code, RPA@r²SCAN dielectric matrix at one q-point with its ground state (6 atoms, 9 k-points, 909 empty bands, 150 eV screening cutoff): 9 s on 16 vCPUs (AMD EPYC).", "Our DFT code, DD-RSH-CAM single point (6 atoms, 150 k-points): 37 s on 16 vCPUs (AMD EPYC).", "Our DFT code, DD-RSH-CAM's screened stand-in single point with band energies (6 atoms, 150 k-points, bands at 10 k-points): 99 s on 16 vCPUs (AMD EPYC).", "Our DFT code, r²SCAN single point (6 atoms, 100 k-points): 6 s on 4 vCPUs (AMD EPYC).", "Our DFT code, HSE06 single point with band energies (6 atoms, 150 k-points, bands at 10 k-points): 81 s on 16 vCPUs (AMD EPYC).", "Our DFT code, r²SCAN single point with band energies (6 atoms, 175 k-points, bands at 4 k-points): 6 s on 4 vCPUs (AMD EPYC).", "Our DFT code, r²SCAN DFPT Γ-point phonons, permittivity and Born charges with their ground state (6 atoms, 216 k-points, 405-point k-mesh for the density and further k-points of its own for the field's response): 43 s on 16 vCPUs (AMD EPYC).", "pydefect, finite-size charge corrections, 12 runs: 2 s each on 4 vCPUs, summing to 24 s.", "Its runs, timed or not, include those on the perfect crystal, and the semilocal search for the defect's structures."]}}